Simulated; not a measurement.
{"formula": "Na2Si3P3", "space_group": "C2/m", "property": "spin–orbit splittings at the band edges", "method": {"name": "r²SCAN with spin–orbit coupling", "program": "dft", "known_error": "In our tests on 11 semiconductors with no atom heavier than tellurium, r²SCAN's split-off energies were typically 5% under the measured ones (in Carrier and Wei, arXiv:cond-mat/0403409), while its gaps are usually too narrow, and its spin splittings have had only one test against measurement (Sakano et al., arXiv:1205.3005)."}, "notes": ["The bands, and so the gap, were made self-consistent with spin–orbit coupling, with no atom moved.", "The crystal has an inversion, which with time reversal keeps every level twofold, so no band's spins are split.", "Coordinates of k are in the reciprocal axes of the conventional cell.", "The remaining notes are on the crystal's structure and ground state.", "The gap in r²SCAN is typically 20 to 30% too narrow, by our tests."], "structure": {"cell": {"a": 17.398, "b": 3.526, "c": 11.176, "beta": 93.9}, "sites": [["Na", "4i", 0.148, 0, 0.0408], ["Na", "4i", 0.1679, 0, 0.3578], ["Si", "4i", 0.0076, 0, 0.2182], ["Si", "4i", 0.0433, 0, 0.5854], ["Si", "4i", 0.3308, 0, 0.2384], ["P", "4i", 0.2455, 0, 0.8038], ["P", "4i", 0.3756, 0, 0.4363], ["P", "4i", 0.438, 0, 0.1365]], "relaxed_in": "r²SCAN", "starting_structure": "a guess, made by putting other elements into another crystal's structure, and relaxing or resizing it with learned potentials"}, "values": {"r²SCAN_gap_without_the_coupling_eV": 1.45, "r²SCAN_gap_with_the_coupling_eV": 1.45, "valence_top_at": "near k = (1, 0.06, −0.5)", "conduction_bottom_at": "near k = (0.98, 0.37, 0)", "valence_spin_splitting_meV": 0, "valence_spin_splitting_coefficient_α_eV_Å": 0, "conduction_spin_splitting_meV": 0, "conduction_spin_splitting_coefficient_α_eV_Å": 0}, "ground_state": {"method": "r²SCAN", "program": "dft", "energy_above_hull_meV_per_atom": 0, "magnetic_order": "none"}, "notes_on_the_results": {"notes": ["Without the coupling, neither edge is a threefold level that lies clear of the other bands, so no split-off energy is given."]}, "run_times": {"this_property": ["r²SCAN+SOC single point with band energies (16 atoms, 48 k-points, with a search for the band edges over many further k-points): 24 s on 16 vCPUs (Intel Xeon)."]}}